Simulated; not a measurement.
{"formula": "NdNpO2I2", "space_group": "P4mm", "property": "band gap", "method": {"name": "HSE06, without phonons or spin–orbit coupling", "program": "our DFT code", "known_error": "We have no test on such magnets, and in our tests on four magnetic dioxides of actinides HSE06 missed the measured gap by 0.3 eV on average."}, "notes": ["Whether the gap is direct is judged in the zone of the magnetic cell, which is twice as large as the crystal's primitive cell and folds its bands.", "Real 4f levels can lie within the gap, and absorb light below it.", "HSE06 with spin–orbit coupling isn't set up here for magnets.", "Spin–orbit coupling, which is left out, splits a partly filled f shell, and may change this gap markedly.", "The remaining notes are on the crystal's structure and ground state.", "Nd is calculated as trivalent, with its 4f electrons held in the core, so their moment and levels are left out. Its PAW file is pslibrary's, regenerated with an added f projector that was set by agreement with VASP.", "A partly filled 5f shell has several states in r²SCAN, and a calculation can end in one that is up to 0.1 eV per atom above the lowest, with another gap and another ranking of the magnetic orders.", "The ground state's moments on neptunium are the spins alone, without the orbital moments that spin–orbit coupling brings. The real moments on neptunium, and their order, may be quite different, or they may vanish.", "r²SCAN puts the filled 5f levels of neptunium too high and the empty ones too low, so the real gap may be much wider than r²SCAN's, as it was by 1.5 to 2 eV in our tests of three dioxides.", "r²SCAN+rVV10 can choose the wrong magnetic order, or give one to a crystal that really has none."], "caution": "Some of these results are doubtful; see the notes after them.", "values": {"band_gap_eV": 3.11, "gap_type": "indirect", "least_direct_gap_eV": 3.19, "band_gap_with_spin_orbit_eV": null}, "structure": {"cell": {"a": 4.05, "c": 9.172}, "sites": [["Nd", "1a", 0, 0, 0], ["Np", "1b", 0.5, 0.5, 0.2597], ["O", "2c", 0.5, 0, 0.1283], ["I", "1a", 0, 0, 0.4563], ["I", "1b", 0.5, 0.5, 0.796]], "relaxed_in": "r²SCAN+rVV10", "starting_structure": "a calculated one from the Open Quantum Materials Database"}, "ground_state": {"method": "r²SCAN+rVV10", "program": "our DFT code", "energy_above_hull_meV_per_atom": 27, "band_gap_eV": 1.33, "magnetic_order_without_4f_moments": "antiferromagnetic"}, "notes_on_the_results": {"notes": ["HSE06's state is the lower of two that were found with the d or f orbitals filled differently, by 7 meV per atom."]}, "run_times": {"this_property": ["Our DFT code, HSE06 single point with band energies, 2 runs (12 atoms, 32 k-points, bands at 2 k-points, spin-polarised): 4.4 to 9.3 min each on 16 vCPUs (Intel Xeon).", "Our DFT code, PBEsol+U single point, 2 runs (12 atoms, 8 k-points, spin-polarised): 26 to 42 s each on 4 vCPUs (Intel Xeon).", "Our DFT code, PBEsol+U search for the lowest filling of the orbitals (12 atoms, 8 k-points, spin-polarised, light settings): 3.1 min on 4 vCPUs (Intel Xeon).", "Together these used 3.9 vCPU-hours."]}}